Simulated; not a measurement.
{"formula": "CsPb2ScBr8", "space_group": "P-1", "property": "relaxed structure and formation energy", "method": {"name": "r²SCAN+rVV10", "program": "dft"}, "notes": ["The values with spin–orbit coupling rest on a further run, with no atom moved. All the others leave it out. In our tests on four compounds of Pb, formation energies lay 0.12 eV per atom below measured enthalpies on average without the coupling, and 0.03 below with it.", "The hull is built from a list of measured and predicted phases of these elements, in the same method. Most of those were relaxed by a learned potential and then loosely by DFT, which in a few left the potential's cell as it was.", "In our tests the cohesive energies of 22 transition metals missed by 0.4 eV per atom on average, and a compound carries its elements' errors in proportion.", "Without spin–orbit coupling, which lowers free atoms of Tl, Pb, Bi and Po, the cohesive energy is too high.", "A label such as Br1 counts that element's sites, in the structure's order.", "The formation energy is relative to bcc Cs, fcc Pb, hcp Sc (ferromagnetic in r²SCAN+rVV10, unlike the real metal; the moments lower that metal by about 40 meV per Sc atom) and solid Br₂.", "Our list of phases has no other structure of this formula, so none was compared.", "The gap of a halide in r²SCAN+rVV10 is typically 25 to 35% too narrow, by our tests.", "With spin–orbit coupling a gap in r²SCAN+rVV10 is usually too narrow, so it needn't be nearer the real one than the gap without."], "structure": {"cell": {"a": 6.875, "b": 7.35, "c": 8.463, "alpha": 91.44, "beta": 73.61, "gamma": 92.04}, "sites": [["Cs", "1a", 0, 0, 0], ["Pb", "2i", 0.4755, 0.453, 0.265], ["Sc", "1f", 0.5, 0, 0.5], ["Br", "2i", 0.2268, 0.5558, 0.0493], ["Br", "2i", 0.2121, 0.7431, 0.5874], ["Br", "2i", 0.2399, 0.2524, 0.6383], ["Br", "2i", 0.4072, 0.0502, 0.2202]], "relaxed_in": "r²SCAN+rVV10", "before_relaxation": {"source": "a calculated one from the Alexandria database", "space_group": "P-1", "cell": {"a": 7.511, "b": 7.595, "c": 8.47, "alpha": 89.98, "beta": 77.31, "gamma": 88.63}, "sites": [["Cs", "1a", 0, 0, 0], ["Pb", "2i", 0.4875, 0.459, 0.2599], ["Sc", "1f", 0.5, 0, 0.5], ["Br", "2i", 0.2406, 0.5678, 0.0369], ["Br", "2i", 0.2479, 0.7518, 0.5675], ["Br", "2i", 0.2642, 0.2464, 0.6497], ["Br", "2i", 0.397, 0.0793, 0.224]]}}, "values": {"formation_energy_eV_per_atom": -1.524, "energy_above_hull_meV_per_atom": 30, "cohesive_energy_eV_per_atom": 3.44, "band_gap_eV": 3.21, "gap_is_direct": false, "least_direct_gap_eV": 3.27, "density_g_per_cm3": 4.99, "volume_Å3_per_atom": 34.16, "magnetic_order": "none", "formation_energy_with_spin_orbit_eV_per_atom": -1.476, "band_gap_with_spin_orbit_eV": 2.89, "least_direct_gap_with_spin_orbit_eV": 3.0, "dimensions_of_bonding": 3, "is_polar": false, "nearest_neighbours_Å": {"Sc–Br": 2.64, "Pb–Br": 2.86, "Cs–Br": 3.57}, "neighbours": {"Cs": "12 Br at 3.57 to 4.37 Å", "Pb": "7 Br at 2.86 to 3.53 Å", "Sc": "6 Br (2 at 2.64, 2 at 2.65 and 2 at 2.66 Å) [ScBr₆ octahedron]", "Br1": "2 Pb at 2.86 and 2.96 Å (100° apart) and 2 Cs at 3.75 and 4.37 Å", "Br2 and Br3": "1 Sc at 2.64 to 2.65 Å, 2 Pb at 3.11 to 3.53 Å and 1 Cs at 3.57 to 3.86 Å", "Br4": "1 Sc at 2.66 Å, 1 Pb at 3.01 Å (Sc–Br–Pb 88°) and 2 Cs at 3.78 and 4.00 Å"}, "shortest_distances_of_other_pairs_Å": {"Pb–Sc": 3.95}, "lowest_mixture_of_other_formulas": [{"formula": "PbBr2", "space_group": "Pnma", "share_of_atoms": 0.5, "formation_energy_eV_per_atom": -1.055, "structure_is_from": "the Materials Project"}, {"formula": "Cs3Sc2Br9", "space_group": "P6_3/mmc", "share_of_atoms": 0.389, "formation_energy_eV_per_atom": -2.08, "structure_is_from": "the Materials Project"}, {"formula": "ScBr3", "space_group": "R-3", "share_of_atoms": 0.111, "formation_energy_eV_per_atom": -1.954, "structure_is_by_analogy": true}], "energy_above_that_mixture_meV_per_atom": 30}, "notes_on_the_results": {"notes": ["DFT reaches this structure both by itself and after a learned potential has taken the relaxation's first steps. No distortion of lower symmetry was looked for, except any that an order of spins or orbitals brings, so the crystal may be unstable against one.", "Through its 7 Br, Pb shares faces with 1 Pb and 1 Sc, and edges with 1 Pb and 1 Sc. Through its 6 Br, Sc shares faces with 2 Pb, and edges with 2 Pb. That count leaves out Cs.", "No moments survive from a start with parallel spins.", "The band gap is indirect, from a point near k = (−0.07, 0.21, 0.37) to the zone-boundary point k = (0, 0, 0.5). At their nearest, the two edges' k-points lie 0.20 Å⁻¹ apart. The least direct gap lies at Γ. Here k is in the reciprocal axes of the conventional cell."], "on_the_method": {"known_error": "On compounds with a large volume per atom in our tests, it missed measured formation enthalpies by 0.06 eV per atom and volumes by 1.7% on average. Its competing phases and elements may have used any of our builds. Put on one zero, their energies agreed within 0.13 meV per atom in nine of ten, but about one magnetic run in fifty ended in another state."}}, "run_times": {"relaxation_and_ground_state": ["The learned potential PET-MAD, first guess at the structure, which DFT may not use (12 atoms): 12 s on 4 vCPUs (AMD EPYC).", "r²SCAN+rVV10 single point, 3 runs (12 atoms): from 6 s (24 k-points, spin-polarised) to 12 s (3×3×3 k-mesh, spin-polarised) on 16 vCPUs, summing to 29 s.", "r²SCAN+rVV10 single point (12 atoms, 18 k-points): 12 s on 4 vCPUs (Intel Xeon).", "r²SCAN+rVV10 relaxation, 3 runs (12 atoms): from 9 s (18 k-points, 8 steps) to 14 s (24 k-points, 10 steps) on 16 vCPUs, summing to 32 s.", "r²SCAN+rVV10 single point with band energies, 3 runs (12 atoms, 24 k-points): from 5 s (bands at 30 k-points) to 13 s (bands at 105 k-points) on 16 vCPUs (Intel Xeon), summing to 26 s.", "r²SCAN+rVV10+SOC single point with band energies, 2 runs (12 atoms, 18 k-points): 16 s (with a search for the band edges over many further k-points) and 19 s (bands at 12 k-points) on 16 vCPUs (Intel Xeon).", "Together these used 34 vCPU-minutes."]}}